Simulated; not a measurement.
{"formula": "Cs3(B12H12)Br", "space_group": "R-3m", "property": "surface energy and band edges", "of": {"face": "(1 0 -1 1)", "terminations": ["Cs2Br, with H at 0.82 Å beneath it as cut", "H, with H at 0.88 Å and B at 1.16 Å beneath it as cut"]}, "method": {"name": "r²SCAN on a slab", "program": "dft"}, "notes": ["The cut breaks 19.1 Cs–H (3.11 to 3.40 Å) and 1.9 Cs–Br (3.62 Å) bonds per nm², besides 5.7 H–Br (3.52 Å) contacts, for the two new faces together.", "The slab's two sides differ, so its energy and stress are their means, and any pair of numbers is in the order of the terminations.", "The slab is bare and stoichiometric. A learned potential (PET-OMat) chose its cut.", "The remaining notes are on the crystal's structure and ground state.", "The gap in r²SCAN is typically 20 to 30% too narrow, by our tests."], "caution": "Some of these results are doubtful; see the notes after them.", "structure": {"cell": {"a": 10.498, "c": 11.839}, "sites": [["Cs", "9d", 0.5, 0, 0.5], ["B", "18h", 0.0564, 0.9436, 0.3866], ["B", "18h", 0.0912, 0.9088, 0.5269], ["H", "18h", 0.0966, 0.9034, 0.3067], ["H", "18h", 0.1559, 0.8441, 0.5469], ["Br", "3a", 0, 0, 0]], "relaxed_in": "r²SCAN", "starting_structure": "a calculated one from the Materials Project", "slab": {"atoms": 84, "thickness_A": 21.6, "surface_cell": {"a": 7.23, "b": 7.23, "gamma": 93.1}}}, "values": {"mean_surface_energy_J_per_m2": null, "ionisation_energy_eV": null, "electron_affinity_eV": null}, "ground_state": {"method": "r²SCAN", "program": "dft", "energy_above_hull_meV_per_atom": 0, "magnetic_order": "none"}, "notes_on_the_results": {"notes": ["Those differ slightly, which adds to the error of any difference between the runs, and can by itself fail a check.", "As cut, the slab has an electric field inside, from a polar cut or from charge that passes between its sides, and it wasn't relaxed. Another termination of this face needn't have one. Such a field tilts a slab's levels, and makes its energy depend on its thickness. So its figures are unreliable, and none is given as a value."], "on_the_method": {"known_error": "None applies, since it gives no value."}}, "run_times": {"this_property": ["The learned potential PET-OMat, first guess at the structure, which DFT may not use (28 atoms): 9 s on 4 vCPUs (AMD EPYC).", "The learned potential PET-OMat, screening and relaxations of candidate slabs, 4 runs: from 89 s (at most 128 atoms, 1 face) to 5.8 min (at most 128 atoms, 10 faces) on 16 vCPUs, summing to 14 min.", "r²SCAN relaxation in a fixed cell, 8 runs (cell with vacuum): from 29 s (112 atoms, 6 k-points, 5 steps) to 2.9 min (168 atoms, 6 k-points, 5 steps) on 16 vCPUs, summing to 8.8 min.", "r²SCAN single point, 16 runs: from 5 s (56 atoms, 24 k-points) to 84 s (140 atoms, 6 k-points, cell with vacuum) on 16 vCPUs, summing to 12 min.", "r²SCAN single point, 3 runs (28 atoms): from 19 s (30 k-points) to 21 s (36 k-points) on 4 vCPUs (Intel Xeon), summing to 60 s.", "r²SCAN single point with band energies, 4 runs (cell with vacuum): from 77 s (84 atoms, 9 k-points, bands at 17 k-points) to 5.7 min (168 atoms, 6 k-points, bands at 17 k-points) on 16 vCPUs (Intel Xeon), summing to 11 min.", "r²SCAN single point with band energies (28 atoms, 3×3×3 k-mesh, bands at 1 k-point): 10 s on 4 vCPUs (Intel Xeon).", "HSE06 single point with band energies (28 atoms, 3×3×3 k-mesh, bands at 3 k-points): 21 s on 16 vCPUs (Intel Xeon).", "HSE06 single point, 4 runs (cell with vacuum): from 32 s (112 atoms, 2 k-points) to 3.6 min (112 atoms, 4 k-points) on 16 vCPUs, summing to 7.0 min.", "r²SCAN single point, 2 runs (84 atoms, cell with vacuum): 72 s (9 k-points) and 6.8 min (64 k-points) on 16 vCPUs (Intel Xeon).", "Together these used 17 vCPU-hours.", "These runs were for 5 cuts of its faces together."]}}